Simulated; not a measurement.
{"formula": "HgSe", "space_group": "P3_221", "property": "point defect", "of": {"defect": "Se vacancy"}, "method": {"name": "DD-RSH-CAM supercell at one k-point, with the atoms held where r²SCAN+rVV10 left them after a search in PBEsol, and corrected for its size", "program": "VASP 6.6.1, with our DFT code for the band gap and the permittivities, and pydefect 0.10.1 for the correction", "known_error": "Seven anion vacancies' levels were 0.2 eV from measured ones on average."}, "notes": ["Charges from +2 to 0 were calculated, in a supercell of 54 atoms whose images lie 12.3 Å apart. There, at one mean-value k-point, away from Γ, VASP relaxed seven defect structures with PBEsol, and then, with r²SCAN+rVV10, the best at each charge that the defect held. A relaxation stops, often at its first step in the second functional, once it is predicted to gain under 4 meV more in the first or 8 meV in the second, and that gain is counted. One that runs out of steps may have up to 50 meV left. The size correction (after Kumagai and Oba) uses a static permittivity of 20 to 29 by axis.", "The remaining notes are on the crystal's structure and ground state.", "Without spin–orbit coupling, a narrow gap in r²SCAN+rVV10 of a compound of Sb, Te, Hg or Tl can be too wide as well as too narrow."], "caution": "Some of these results are doubtful; see the notes after them.", "structure": {"cell": {"a": 4.299, "c": 9.793}, "sites": [["Hg", "3a", 0.3041, 0, "2/3"], ["Se", "3b", 0.4857, 0, "1/6"]], "relaxed_in": "r²SCAN+rVV10", "starting_structure": "a calculated one from the Materials Project"}, "values": {"host_band_gap_eV": 1.48, "stable_charges": [2, 0], "further_charges_may_be_stable": true, "transition_levels": [{"charges": "+2/0", "above_valence_band_eV": 0.81, "below_conduction_band_eV": 0.67}]}, "ground_state": {"method": "r²SCAN+rVV10", "program": "our DFT code", "energy_above_hull_meV_per_atom": 0, "magnetic_order": "none"}, "notes_on_the_results": {"notes": ["VASP then ran DD-RSH-CAM on three of the defect's structures and on the perfect cell, with the atoms held. Those are the states that were stable in r²SCAN or might become so, and the hybrid hasn't tested any other charge. The valence-band top is the perfect cell's highest level, moved by r²SCAN's step from its k-point to the true top, and the gap of 1.5 eV is DD-RSH-CAM's by our DFT code. These values leave out spin–orbit coupling, which narrows the ground state's gap by 0.02 eV. DD-RSH-CAM's share of exact exchange falls from 100% at short range to 10% at long range, which is the inverse of the crystal's electronic permittivity, and is half way between at 0.4 Å.", "As the Fermi level rises through the gap, the defect's charge goes from +2 to 0. (+2/0) lies 0.81 eV above the valence-band top and 0.67 eV below the conduction-band bottom. It takes more than one electron at once (negative U), and there the charge +1 lies 0.48 eV higher. No negative state was found to be stable in the gap.", "Counting from the valence-band top, the study from r²SCAN+rVV10's energies, in HSE06's gap of 1.4 eV, has (+2/0) at 0.52 eV. That puts (+2/0) 0.91 eV below HSE06's conduction-band bottom.", "At a charge of +2, its 2 nearest Hg (at first 2.52 Å away) move about 0.65 Å outwards. At a charge of 0, its 2 nearest Hg (at first 2.52 Å away) move about 0.5 Å inwards.", "No run was made at a negative charge, since the search stops where PBEsol shows no level of the defect's own for more electrons, so such a state isn't ruled out."]}, "run_times": {"this_property": ["Our DFT code, r²SCAN DFPT permittivity and Born charges with their ground state (6 atoms, 196 k-points, further k-points of its own for the field's response): 83 s on 4 vCPUs (Intel Xeon 6975P-C).", "Our DFT code, RPA@r²SCAN dielectric matrix at one q-point with its ground state (6 atoms, 4 k-points, 654 empty bands, 150 eV screening cutoff): 9 s on 16 vCPUs (AMD EPYC).", "Our DFT code, DD-RSH-CAM single point (6 atoms, 144 k-points): 43 s on 16 vCPUs (AMD EPYC).", "Our DFT code, DD-RSH-CAM's screened stand-in single point with band energies (6 atoms, 144 k-points, bands at 2 k-points): 75 s on 16 vCPUs (AMD EPYC).", "Our DFT code, r²SCAN single point, 2 runs (6 atoms): 6 s (81 k-points) and 8 s (243 k-points) on 4 vCPUs.", "Our DFT code, r²SCAN single point with band energies, 5 runs (6 atoms): from 3 s (81 k-points, bands at 19 k-points) to 16 s (81 k-points, bands at 69 k-points) on 4 vCPUs, summing to 39 s.", "Our DFT code, HSE06 single point with band energies (6 atoms, 144 k-points, bands at 2 k-points): 47 s on 16 vCPUs (AMD EPYC).", "Our DFT code, r²SCAN DFPT Γ-point phonons, permittivity and Born charges with their ground state (6 atoms, 196 k-points, further k-points of its own for the field's response): 79 s on 4 vCPUs (AMD EPYC 9R45).", "pydefect, finite-size charge corrections, 8 runs: 2 to 3 s each on 4 vCPUs (Intel Xeon), summing to 18 s.", "Its runs, timed or not, include those on the perfect crystal, and the semilocal search for the defect's structures."]}}